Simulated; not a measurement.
{"formula": "KTl3Co2Cl8", "space_group": "P-3m1", "property": "refractive index and optical absorption", "method": {"name": "r²SCAN+U+rVV10 by independent particles, moved to HSE06's gap, without excitons, local fields, phonons or spin–orbit coupling", "program": "dft", "known_error": "We have no test on magnets, and in our tests on 54 other crystals with direct gaps over 1.2 eV, it missed the refractive index measured below the gap by 3% on average."}, "notes": ["In a magnet one shift for all transitions is crude, and those within an ion's own shell, which colour many such crystals, are missing. If p, d or f levels of Tl form a band edge, spin–orbit coupling mixes them, which can brighten a weak or forbidden transition, though not one that parity forbids, and can shrink the spread between polarisations.", "Spin–orbit coupling, which is left out, narrows the band gap by an estimated 0.10 eV, and may move the onsets by as much.", "The onsets share the error of HSE06's gap. In our tests on 44 magnetic insulators of 3d metals, HSE06 missed the measured gap, mostly an edge of absorption, by 0.7 eV on average, and was usually too wide.", "The remaining notes are on the crystal's structure and ground state.", "In our tests on five chlorides and bromides, the gap in r²SCAN with a U was up to 1.5 eV too narrow.", "r²SCAN+U+rVV10 can choose the wrong magnetic order, or give one to a crystal that really has none."], "caution": "Some of these results are doubtful; see the notes after them.", "structure": {"cell": {"a": 7.148, "c": 9.374}, "sites": [["K", "1a", 0, 0, 0], ["Tl", "1b", 0, 0, 0.5], ["Tl", "2d", "1/3", "2/3", 0.1426], ["Co", "2d", "1/3", "2/3", 0.6838], ["Cl", "2d", "1/3", "2/3", 0.444], ["Cl", "6i", 0.1664, 0.8336, 0.7794]], "relaxed_in": "r²SCAN+U+rVV10 (U = 2.3 eV on Co)", "starting_structure": "a calculated one from the Alexandria database"}, "values": {"refractive_index_at_long_wavelengths": 1.81, "electronic_permittivity": 3.29, "refractive_index_at_589_nm": 1.86, "refractive_index_at_589_nm_by_polarisation": {"across c": 1.83, "along c": 1.91}, "birefringence_at_long_wavelengths": 0.078, "birefringence_at_589_nm": 0.085, "abbe_number": 28, "onset_of_direct_absorption_at_1_per_μm_eV": 4.55, "onset_above_band_gap_eV": 0.07, "onset_of_direct_absorption_at_10_per_μm_eV": 4.89, "direct_absorption_at_589_nm_per_μm": 0, "efficiency_of_an_ideal_solar_cell_0.5_μm_thick_by_direct_absorption_percent": 0.0}, "ground_state": {"method": "r²SCAN+U+rVV10", "program": "dft", "energy_above_hull_meV_per_atom": 78, "magnetic_order": "antiferromagnetic"}, "notes_on_the_results": {"notes": ["Every transition is moved up by 0.96 eV, which makes the least direct gap 4.55 eV, as in HSE06. The band gap in HSE06 is 4.48 eV, and without phonons nothing is absorbed between the two.", "The transition across r²SCAN+U+rVV10's least direct gap is weak: its Kane energy 2|p|²/m is 0.05 eV, as a mean over polarisations (0.07 across c and 0.00 along c). Several states lie at each end, and the Kane energy is summed over those at one end. The first transition at that point whose mean Kane energy is 1 eV or more lies 1.03 eV higher.", "Some polarisation reaches 1 per μm at 4.55 eV, and at 4.72 eV all of them do, a spread of 0.17 eV. By axis, it is first reached at 4.55 eV across c and 4.71 eV along c.", "Up to 12 eV, the mean ε₂, smoothed by 0.1 eV, has peaks of 0.63 at 4.9 eV, 4.1 at 6.8 eV, 3.8 at 8.0 eV and 3.1 at 10.0 eV.", "The order of its spins splits polarisations that the given structure makes alike, so the spread of the onsets is unsure, and the birefringence may owe something to that order.", "The remaining notes are on the crystal's structure and ground state.", "The crystal's relaxation moved far from the starting structure."]}, "run_times": {"this_property": ["HSE06 single point with band energies (28 atoms, 8 k-points, bands at 5 k-points, spin-polarised): 2.4 min on 32 vCPUs (Intel Xeon).", "r²SCAN+U+rVV10 single point with independent-particle optics (28 atoms, 72 k-points, 303 bands, k·p interpolation between the k-points, spin-polarised): 7.2 min on 16 vCPUs (Intel Xeon).", "r²SCAN+U+rVV10 single point with independent-particle optics (28 atoms, 72 k-points, 1 k-point for the optics, 90 empty bands, spin-polarised): 3.9 min on 16 vCPUs (Intel Xeon).", "Together these used 4.3 vCPU-hours."]}}